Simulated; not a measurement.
{"formula": "BaNiSn", "space_group": "P2_1/c", "property": "plasma frequency and Fermi velocity", "method": {"name": "r²SCAN", "program": "The DFT code and BoltzTraP2 26.3.1", "known_error": "In our tests on 28 metals, its plasma frequencies missed the measured ones by 13% in the median and were mostly too high, most of all in the magnets Fe and FeSn, at 1.7 and 2.6 times the measured."}, "notes": ["BoltzTraP2 interpolated the bands from 1326 irreducible k-points. The sums over the Fermi surface are at 300 K, without spin–orbit coupling. The plasma frequency is Drude's, unscreened. All electrons are taken to have one mean free path λ, which isn't calculated. Correlations that make electrons heavier are left out."], "values": {"plasma_frequency_eV": 1.58, "rms_fermi_velocity_1e5_m_per_s": 2.91, "resistivity_times_mean_free_path_1e-16_ohm_m2": 61.5, "lowest_plasma_frequency_eV": 1.39, "highest_plasma_frequency_eV": 1.86, "resistivity_times_mean_free_path_along_best_axis_1e-16_ohm_m2": 47.3, "resistivity_times_mean_free_path_along_worst_axis_1e-16_ohm_m2": 76.1}, "structure": {"cell": {"a": 6.829, "b": 6.891, "c": 8.317, "beta": 122.3}, "sites": [["Ba", "4e", 0.1986, 0.1477, 0.4063], ["Ni", "4e", 0.3974, 0.599, 0.3444], ["Sn", "4e", 0.2952, 0.6484, 0.5923]], "relaxed_in": "r²SCAN", "starting_structure": "a calculated one from the Alexandria database"}, "ground_state": {"method": "r²SCAN", "program": "dft", "energy_above_hull_meV_per_atom": 65, "magnetic_order": "none"}, "notes_on_the_results": {"notes": ["The plasma frequency is 1.86 eV along [10−1], 1.44 at 12° from [101] and 1.39 along b, with a root mean square of 1.58. On their own k-mesh, these sums have 0.31 states per eV and atom at the Fermi level.", "The resistivity times λ is 47.3 × 10⁻¹⁶ Ω m² along [10−1], 69.0 at 12° from [101] and 76.1 along b, with a harmonic mean of 61.5."]}, "run_times": {"this_property": ["r²SCAN single point with band energies, 8 runs (12 atoms, 150 k-points): from 16 s (bands at 75 k-points) to 40 s (bands at 663 k-points) on 16 vCPUs (AMD EPYC), summing to 4.1 min.", "BoltzTraP2, band interpolation and Boltzmann transport, 4 runs (12 atoms, 5 bands): from 3 s (75 irreducible k-points) to 9 s (1,326 irreducible k-points) on 4 vCPUs (AMD EPYC), summing to 18 s.", "Together these used 67 vCPU-minutes."]}}